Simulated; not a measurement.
{"formula": "KAg2SbBr6", "space_group": "R3", "property": "effective masses", "method": {"name": "r²SCAN+rVV10 without spin–orbit coupling or phonons, as the bare bands' conductivity masses, averaged over each edge's carriers at 300 K", "program": "The DFT code and BoltzTraP2 26.3.1", "known_error": "In our tests against HSE06 with spin–orbit coupling, r²SCAN's mean masses were 8% off for the electrons of 12 semiconductors and 13% off for the holes of nine, which were mostly too light."}, "notes": ["A carrier's mass is the harmonic mean over directions.", "The distance to the next band is the least at one k-point, among the states within 0.1 eV of the edge.", "Spin–orbit coupling on its heavy atoms can change the masses markedly.", "Coordinates of k are in the reciprocal axes of the conventional cell.", "The remaining notes are on the crystal's structure and ground state.", "r²SCAN+rVV10 puts Cu's and Ag's filled d levels too high, so such a compound's gap is typically 1 to 2 eV too narrow, and can close.", "With spin–orbit coupling a gap in r²SCAN+rVV10 is usually too narrow, so it needn't be nearer the real one than the gap without."], "structure": {"cell": {"a": 7.345, "c": 19.818}, "sites": [["K", "3a", 0, 0, 0], ["Ag", "3a", 0, 0, 0.1896], ["Ag", "3a", 0, 0, 0.7152], ["Sb", "3a", 0, 0, 0.5226], ["Br", "9b", 0.0059, 0.3347, 0.7809], ["Br", "9b", 0.0779, 0.7319, 0.2761]], "relaxed_in": "r²SCAN+rVV10", "starting_structure": "a calculated one from the Alexandria database"}, "values": {"electron_mass_mₑ": 1.1, "electron_masses_by_direction_mₑ": {"in the ab plane": 0.81, "along c": 2.8}, "electron_density_of_states_mass_mₑ": 1.3, "effective_density_of_conduction_states_at_300_K_per_cm3": 3.5e+19, "conduction_bottom_at": "Γ", "distance_to_the_next_conduction_band_eV": 0.34, "hole_mass_mₑ": 1.3, "hole_masses_by_direction_mₑ": {"in the ab plane": 1.6, "along c": 1.1}, "hole_density_of_states_mass_mₑ": 5.0, "effective_density_of_valence_states_at_300_K_per_cm3": 2.8e+20, "valence_top_at": "zone-boundary point k = (0, 0.5, 1)", "distance_to_the_next_valence_band_eV": 0.0}, "ground_state": {"method": "r²SCAN+rVV10", "program": "dft", "energy_above_hull_meV_per_atom": 41, "magnetic_order": "none"}, "run_times": {"this_property": ["r²SCAN+rVV10 single point with band energies, 2 runs (10 atoms, 3×3×3 k-mesh): 10 s (bands at 3 k-points) and 23 s (bands at 40 k-points) on 4 vCPUs (Intel Xeon).", "r²SCAN+rVV10 single point with band energies, 4 runs (10 atoms, 3×3×3 k-mesh): from 15 s (bands at 278 k-points) to 25 s (bands at 320 k-points) on 16 vCPUs, summing to 80 s.", "BoltzTraP2, band interpolation and Boltzmann transport (10 atoms, 4 bands, 555 irreducible k-points): 20 s on 4 vCPUs (Intel Xeon).", "Together these used 25 vCPU-minutes."]}}